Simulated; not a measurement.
{"formula": "HfZrAu4", "space_group": "P4/mmm", "property": "Mössbauer parameters", "of": {"nucleus": "197Au"}, "method": {"name": "r²SCAN", "program": "dft", "known_error": "Those of linear gold(I) were 11 to 38% too small, and those of square-planar gold(III) up to 1.9 mm/s off, most of all where the measured one is near zero. These runs use the DFT code's usual PAW data, as the ground state did."}, "notes": ["The hyperfine field rests on the calculated magnetic order, leaves out its orbital and dipolar parts, which can be as large, and isn't given as a value. It has hardly been tested at this nucleus, and may be several times off.", "Spin–orbit coupling is left out, which can move the gradients at and beside Hf and Au. In our tests it moved some heavy elements' by next to nothing, and Bi's in Bi₂Se₃ by over half.", "The gradients are those of the magnetic state, whose order, uneven filling of the orbitals or slight distortion can give a site a gradient or an asymmetry that the structure's symmetry forbids.", "The line was fitted to shifts from −1.47 to +2.45 mm/s, so one outside that range may be further off."], "caution": "The crystal's structure or ground state is in some doubt; see the notes after the results.", "structure": {"cell": {"a": 3.563, "c": 8.772}, "sites": [["Hf", "1a", 0, 0, 0], ["Zr", "1d", 0.5, 0.5, 0.5], ["Au", "2g", 0, 0, 0.3297], ["Au", "2h", 0.5, 0.5, 0.1653]], "relaxed_in": "r²SCAN", "starting_structure": "a calculated one from the Alexandria database"}, "values": {"sites": {"Au1": {"isomer_shift_mm_per_s": null, "quadrupole_splitting_mm_per_s": -0.33, "Vzz_1e21_V_per_m2": -3.09, "asymmetry": 0, "Vzz_axis": "along c (along its bonds to Au and Hf)", "contact_hyperfine_field_T": null}, "Au2": {"isomer_shift_mm_per_s": null, "quadrupole_splitting_mm_per_s": -0.64, "Vzz_1e21_V_per_m2": -6.0, "asymmetry": 0, "Vzz_axis": "along c (along its bonds to Au and Zr)", "contact_hyperfine_field_T": null}}}, "ground_state": {"method": "r²SCAN", "program": "dft", "energy_above_hull_meV_per_atom": 0, "magnetic_order": "ferromagnetic", "kind_of_order_is_decided_in_this_method": false}, "notes_on_the_results": {"notes": ["The parameters are for atoms at rest. Velocities are for the γ ray of 77.3 keV. The splitting has the sign of eQVzz, for the ground level's tabulated quadrupole moment Q of +547 mb (Stone, IAEA, INDC(NDS)-0833, 2021). A site's number counts its element's sites in the structure's order.", "At Au1 the isomer shift comes out as +4.12 mm/s.", "At Au1 the calculation gives a contact hyperfine field of −16.2 T, counted as positive along the crystal's net spin moment.", "At Au2 the isomer shift comes out as +4.06 mm/s.", "At Au2 the calculation gives a contact hyperfine field of +4.9 T, counted as positive along the crystal's net spin moment.", "By Löwdin's projections in the DFT code, Au1's d orbitals hold 9.57 electrons, and dxy + dx²−y² − (dxz + dyz)/2 − dz² is +0.06, with z along the axis of Vzz; Au2's d orbitals hold 9.56 electrons, and dxy + dx²−y² − (dxz + dyz)/2 − dz² is +0.04, with z along the axis of Vzz. These counts move charge from anions to cations, so they compare only between sites with like neighbours, and to about 0.03 electron. A positive imbalance makes Vzz more positive, but uneven p orbitals, which aren't counted, often outweigh it.", "The isomer shift is against a source in Pt, from the density at the nucleus by a straight line that is fitted to the measured shifts of 12 sites. It misses those by nearly a fifth of their range, so the shift isn't given as a value.", "The remaining notes are on the crystal's structure and ground state.", "The magnetic order is undecided, since the lowest states are too close to rank with confidence. DFT often gives a metal weak moments that the real one lacks, so this one's may not be real."]}, "run_times": {"this_property": ["r²SCAN single point with electric field gradients (6 atoms, 3,468 k-points, spin-polarised): 2.3 min on 16 vCPUs (Intel Xeon).", "r²SCAN single point with electric field gradients on a coarser k-mesh as a check (6 atoms, 1,620 k-points, spin-polarised): 3.4 min on 4 vCPUs (Intel Xeon).", "r²SCAN single point (6 atoms, 784 k-points, spin-polarised): 97 s on 4 vCPUs (AMD EPYC).", "Together these used 57 vCPU-minutes."]}}